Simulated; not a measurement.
{"formula": "Mg2TeSe", "space_group": "P3m1", "property": "point defect", "of": {"defect": "interstitial Se"}, "method": {"name": "r²SCAN+rVV10 supercell at one k-point, searched from several starting structures in PBEsol, corrected for its size, and set against HSE06's band edges", "program": "VASP 6.6.1, with our DFT code for the band edges and the permittivity, and pydefect 0.10.1 for the correction"}, "notes": ["Charges from +2 to −2 were calculated, in a supercell of 48 atoms whose images lie 11.3 Å apart. There, at one mean-value k-point, away from Γ, VASP relaxed 16 defect structures with PBEsol, and then, with r²SCAN+rVV10, the best at each charge that the defect held. A relaxation stops, often at its first step in the second functional, once it is predicted to gain under 4 meV more in the first or 8 meV in the second, and that gain is counted. One that runs out of steps may have up to 50 meV left. The size correction (after Kumagai and Oba) uses a static permittivity of 7.0 to 7.5 by axis.", "The remaining notes are on the crystal's structure and ground state.", "The gap in r²SCAN+rVV10 is typically 20 to 30% too narrow, by our tests.", "With spin–orbit coupling a gap in r²SCAN+rVV10 is usually too narrow, so it needn't be nearer the real one than the gap without."], "caution": "Some of these results are doubtful; see the notes after them.", "values": {"host_band_gap_eV": 2.67, "stable_charges": [1, 0, -2], "transition_levels": [{"charges": "+1/0", "above_valence_band_eV": 0.52, "below_conduction_band_eV": 2.15}, {"charges": "0/-2", "above_valence_band_eV": 1.57, "below_conduction_band_eV": 1.1}], "formation_energy_with_fermi_level_at_valence_band_top_eV": {"+2": 1.75, "+1": 1.63, "0": 2.15, "-1": 4.11, "-2": 5.28}, "formation_energy_with_fermi_level_in_mid_gap_eV": 2.15, "growth_for_these_energies": {"favours_the_defect": "most", "chemical_potentials_from_elements_at_0_K_eV": {"Se": -0.98}, "in_equilibrium_with": ["the phases into which the crystal would decompose, in its place", "solid MgSe from the Materials Project", "solid MgTe from the Materials Project", "solid MgTe₂ from the Materials Project"]}, "opposite_growth": {"chemical_potentials_from_elements_at_0_K_eV": {"Se": -2.95}, "in_equilibrium_with": ["the phases into which the crystal would decompose, in its place", "elemental Mg", "solid MgSe from the Materials Project"], "adds_to_formation_energy_eV": 1.97}, "unpaired_electrons": {"+1": 1, "0": 0, "-2": 0}, "capture_of_a_carrier": {"charge_before": -1, "captures": "electron", "zero_phonon_line_eV": 1.49, "relaxation_energy_eV": 0.91, "mean_phonon_energy_meV": 27, "huang_rhys_factor": 33.3, "classical_barrier_to_nonradiative_capture_eV": 0.09, "emission_peak_if_radiative_eV": 0.58, "emission_width_at_300_K_eV": 0.53}}, "structure": {"cell": {"a": 4.38, "c": 7.116}, "sites": [["Mg", "1a", 0, 0, 0], ["Mg", "1b", "1/3", "2/3", 0.4598], ["Te", "1a", 0, 0, 0.6073], ["Se", "1b", "1/3", "2/3", 0.0989]], "relaxed_in": "r²SCAN+rVV10", "starting_structure": "a calculated one from the Alexandria database"}, "ground_state": {"method": "r²SCAN+rVV10", "program": "our DFT code", "energy_above_hull_meV_per_atom": 35, "magnetic_order": "none"}, "notes_on_the_results": {"notes": ["Aligned by the mean electrostatic potential, HSE06's valence-band top lies 0.28 eV below r²SCAN+rVV10's, and its conduction-band bottom 0.02 eV above r²SCAN+rVV10's, whose gap is 2.36 eV with the supercell's settings. These values leave out spin–orbit coupling, which narrows the ground state's gap by 0.26 eV. Unless it is said below, a deep level stays put while those edges move, so its depth changes by that edge's shift.", "The level (0/−2) takes more than one electron at once (negative U), and there the charge −1 lies 0.39 eV higher.", "At a charge of −2, it has 6 Mg at 2.67 to 2.73 Å and 3 Se at 3.22 Å. At a charge of 0, it has 1 Se at 2.48 Å, 2 Mg at 2.49 to 2.98 Å and 1 Te at 3.06 Å, and one Se atom has moved 1.2 Å away from it. At a charge of +1, with one unpaired electron and 71% of the atoms' spin on two Te, it has 3 Mg at 2.57 to 2.72 Å and 1 Te at 2.59 Å, and one Te atom has moved 1.7 Å away from it.", "At a charge of +2 it or the atoms near it can rearrange, but the best such structure that was found misses being stable by 0.12 eV where it comes nearest: it has 3 Te at 2.69 to 2.81 Å and 3 Mg at 2.80 to 3.04 Å.", "These energies put the crystal 35 meV per atom above its competing phases of other formulas, so it is taken as level with them, which narrows the chemical potentials' range or fixes them. From its element at 0 K, whatever else that would form, it costs 0.98 eV less.", "At a charge of −1 the defect can capture an electron from the conduction-band bottom, which frees 1.49 eV. The atoms then move, by 4.6 amu^½ Å in mass-weighted distance, and give 0.91 eV to phonons, so the emission peaks at 0.58 eV. Of that relaxation, 0.17 eV is the correction for the cell's size, mostly for the ions' polarisation beyond it. The motion and its forces are only those within the cell. By the forces that set off that motion, the phonons' mean energy is 27 meV, and so the Huang–Rhys factor is 33. That makes the band 0.37 eV wide at half its height in the cold, and 0.53 eV at 300 K. The two states' parabolas cross 0.09 eV up, which is the classical barrier to capture without light. Any error in HSE06's gap passes into these energies. This capture is at the level (−1/−2), 1.18 eV above the valence-band top and 1.49 eV below the conduction-band bottom. That isn't among the levels above, since the state at a charge of −1 misses being stable by 0.39 eV where it comes nearest. In that state, with one unpaired electron and 75% of the atoms' spin on two Se, it has 6 Mg at 2.63 to 3.02 Å and 2 Se at 2.85 to 3.20 Å. Stiff modes rule the phonons' mean energy, so the Huang–Rhys factor is a lower bound. In our tests in GaN, this method's emission peaks were 0.15 to 0.9 eV too low.", "At a charge of −2 at least one starting structure didn't settle, or rearranged the whole cell, and is left out.", "With the Fermi level less than 0.02 eV below the conduction-band bottom its energy is below zero, so it would form until it had pushed the Fermi level back.", "Each charge's spin was chosen at a k-point that splits degenerate levels, and in PBEsol unless another came close there, so a higher one may be the true one. Only its likeliest places were calculated, so a lower one may have been missed. Only the nearest neighbours are listed, so longer bonds may be left out. HSE06 often makes so wide a gap too narrow, by a few tenths of an eV or, in the widest, by over 2 eV, so levels may lie further from one edge or both than is given, and one just inside the true gap may be missed. The edges' error also passes into the formation energies of charged states, and of those with a shallow or localised carrier.", "The remaining notes are on the crystal's structure and ground state.", "Another structure of this formula, one from Alexandria in space group I-42d, lies 12 meV per atom below the crystal."], "on_the_method": {"known_error": "This sort of defect wasn't checked systematically, but donors' levels deeper than 0.1 eV were 0.4 eV from measured ones on average, and anion vacancies' 0.6 eV; formation energies were 0.5 eV off for Schottky and Frenkel pairs, nearly all in halides, and a like calculation of neutral oxygen vacancies was 0.8 eV off."}}, "run_times": {"this_property": ["Our DFT code, r²SCAN single point, 2 runs (4 atoms): 6 s (108 k-points) and 11 s (450 k-points) on 4 vCPUs (AMD EPYC).", "Our DFT code, r²SCAN single point with band energies, 2 runs (4 atoms, 108 k-points): 6 s (bands at 7 k-points) and 11 s (bands at 68 k-points) on 4 vCPUs (AMD EPYC).", "Our DFT code, HSE06 single point (4 atoms, 108 k-points): 12 s on 16 vCPUs (AMD EPYC).", "Our DFT code, r²SCAN single point with band energies (4 atoms, 196 k-points, bands at 4 k-points): 8 s on 4 vCPUs (Intel Xeon).", "Our DFT code, r²SCAN DFPT Γ-point phonons, permittivity and Born charges with their ground state (4 atoms, 144 k-points, further k-points of its own for the field's response): 42 s on 4 vCPUs (AMD EPYC).", "pydefect, finite-size charge corrections, 17 runs: 2 to 3 s each on 4 vCPUs (Intel Xeon), summing to 36 s.", "Its runs, timed or not, include those on the perfect crystal, and any on an element, but not those behind its hull of competing phases."]}}